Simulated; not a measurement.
{"formula": "K3Mn2Cl7", "space_group": "I4/mmm", "property": "magnetocrystalline anisotropy and orbital moments", "method": {"name": "r²SCAN with spin–orbit coupling, in the projected form, by second variation", "program": "dft", "known_error": "On insulators with first-row d³ or high-spin d⁵ ions in our tests, it missed the measured anisotropy by up to 0.35 meV per magnetic atom. On eight of those in the DFT code, second variation missed by up to 0.13 meV, which was half of that crystal's measured value, and gave the wrong sign for one with a tiny anisotropy. r²SCAN has no unique form for spins that can tilt. On 60 random magnets with small cells, in the DFT code but with older PAW data and coarser k-meshes, the spin–orbit part in its multicollinear form, which we trust less, differed from the projected form's by a median of 21%, and had the other sign for 6. In the projected form, second variation came within 10% of self-consistent runs for 56 of the 58 of those that had both."}, "notes": ["The anisotropy is for 0 K, and includes the dipolar energy. We haven't tested the orbital moments against measurements.", "An element's sites are numbered as they come in the structure.", "The remaining notes are on the crystal's structure and ground state.", "In our tests on five chlorides and bromides, the gap in r²SCAN with a U was up to 1.5 eV too narrow.", "r²SCAN+U+rVV10 can choose the wrong magnetic order, or give one to a crystal that really has none."], "structure": {"cell": {"a": 4.997, "c": 25.327}, "sites": [["K", "2a", 0, 0, 0], ["K", "4e", 0, 0, 0.1807], ["Mn", "4e", 0, 0, 0.399], ["Cl", "2b", 0, 0, 0.5], ["Cl", "4e", 0, 0, 0.3014], ["Cl", "8g", 0, 0.5, 0.0964]], "relaxed_in": "r²SCAN+U+rVV10 (U = 1.7 eV on Mn)", "starting_structure": "a calculated one from the Materials Project"}, "values": {"anisotropy_constant_MJ_per_m3": 0.0035, "anisotropy_energy_meV_per_magnetic_atom": 0.0035, "easy_axis": "c", "hard_axis": "[110]", "direction_is_clear_of_the_known_error": false, "orbital_moments_μB": {"spins along c": {"Mn": 0.005}, "spins along [1 −1 0]": {"Mn": 0.005}}}, "ground_state": {"method": "r²SCAN+U+rVV10", "program": "dft", "energy_above_hull_meV_per_atom": 19, "magnetic_order": "antiferromagnetic"}, "notes_on_the_results": {"notes": ["In the calculated order, spins are opposed in all of the Mn–Mn pairs at 5.00 Å and in all at 5.11 Å. The real crystal's pattern can be another.", "Spin–orbit coupling is added to the collinear state by second variation. In r²SCAN the spin moments within atomic spheres are Mn ±4.37, Cl2 ±0.03 μB. This calculation leaves out the U, so its moments and gap differ from the ground state's. Without spin–orbit coupling, and on a rough k-mesh, the gap is about 3.7 eV.", "The easiest direction comes out as c. Spins along [1 −1 0] cost 0.0035 meV per magnetic atom more, and along [110], the hardest, 0.0043. The barrier between the first two is K = 0.0035 MJ/m³. K is less than semilocal functionals usually miss by in an insulator, so which direction is easier isn't settled. The order has less symmetry than the crystal, and this is for the domain whose spins are reversed by the shortest step along [1 −1 1] and kept by that along [111].", "In meV per magnetic atom, the energy along [1 −1 0] less that along c is made of −0.0086 from spin–orbit coupling in second variation and +0.0121 from the dipolar fields between the atoms (without a sample's shape). Half the change in each element's spin–orbit energy is K +0.0002, Mn −0.0020, Cl −0.0065. That splits what two elements cause together equally between them, and would add up to the first part if second order were exact.", "Orbital moments are means over a site's atoms, projected on orthogonalised (Löwdin) atomic orbitals, in second variation, and positive where parallel to the atom's spin.", "The dipolar part is summed over the spin density of the run without spin–orbit coupling. It leaves out each atom's field on itself, taking an atom to be all the points that lie nearest to it. With touching spheres as the atoms, it would be +0.0123 meV per magnetic atom, in place of +0.0121.", "In its projected form, r²SCAN sees the spin density only along the direction that is being tested, so a tilt of the spins away from that direction has no exchange field.", "The finest k-mesh has 160 points, with a smearing of 0.05 eV. The directions are compared by their free energies at that smearing. The PAW data and the cutoff, of 528 eV, are the defaults of the DFT code."]}, "run_times": {"this_property": ["r²SCAN single point (24 atoms, 20 k-points, spin-polarised): 12 s on 8 vCPUs (Intel Xeon).", "NumPy and SciPy, dipolar sum over the spin density: 11 s on 8 vCPUs (Intel Xeon).", "r²SCAN single point with force-theorem magnetic anisotropy, continued from the converged state, 2 runs (24 atoms, 20 k-points, spin-polarised): 49 s and 1.9 min (160-point k-mesh for the non-self-consistent bands) on 8 vCPUs (Intel Xeon).", "Together these used 25 vCPU-minutes."]}}